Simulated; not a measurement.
{"formula": "AgNiCo2F8", "space_group": "Cmmm", "property": "band gap and magnetic moments under pressure", "method": {"name": "r²SCAN+U (U = 2.4 eV on Ni and 2.3 eV on Co), from cells of slightly less and more volume with the shape and atoms relaxed, at 0 K", "program": "dft", "known_error": "In our tests of r²SCAN on nine mostly stiff crystals without moments, the gap's dE/d ln V was on average 1.0 eV from the measured one and its dE/dP 7 meV per GPa, though a soft crystal's error per GPa can be many times that, and those tests say nothing of a magnet's slopes."}, "notes": ["The remaining notes are on the crystal's structure and ground state.", "r²SCAN+U can choose the wrong magnetic order, or give one to a crystal that really has none."], "caution": "Some of these results are doubtful; see the notes after them.", "values": {"gap_slope_with_pressure_meV_per_GPa": 7.3, "gap_slope_with_log_volume_eV": -0.82, "least_direct_gap_slope_with_log_volume_eV": -0.82, "log_moment_slope_with_log_volume": 0.04, "hydrostatic_bulk_modulus_GPa": 113}, "structure": {"cell": {"a": 6.673, "b": 6.644, "c": 6.595}, "sites": [["Ag", "2a", 0, 0, 0], ["Ni", "2d", 0, 0, 0.5], ["Co", "4l", 0, 0.5, 0.2599], ["F", "4i", 0, 0.3156, 0], ["F", "4j", 0, 0.3023, 0.5], ["F", "8o", 0.2044, 0, 0.2767]], "relaxed_in": "r²SCAN+U (U = 2.4 eV on Ni and 2.3 eV on Co)", "starting_structure": "a calculated one from the Alexandria database"}, "ground_state": {"method": "r²SCAN+U", "program": "dft", "energy_above_hull_meV_per_atom": 28, "band_gap_eV": 0.14, "magnetic_order": "antiferromagnetic", "kind_of_order_is_decided_in_this_method": false}, "notes_on_the_results": {"notes": ["With 1% less and more volume (steps of 0.01 in ln V), and the shape and atoms relaxed, in the same magnetic order, the pressure changes by +1.15 and −1.10 GPa, which is a bulk modulus of 113 GPa. Each 1% of volume changes a by 0.39%, b by 0.40% and c by 0.21%.", "The r²SCAN+U gap changes by +8 meV when squeezed and by −8 meV when stretched, so dE/d ln V is −0.82 eV and dE/dP is 7.3 meV per GPa.", "The gap stays direct, so the least direct gap has nearly the same slope.", "The integral of the spin density's size, which is 0.73 μB per atom, changes by −0.04% when squeezed and by +0.04% when stretched, so d ln m/d ln V is 0.04.", "In this method a strain lowers the structure's energy, so it is mechanically unstable, and these results are for it with its symmetry kept.", "A slope of under 1 eV in the volume is within the method's error, so even its sign is unsure.", "The remaining notes are on the crystal's structure and ground state.", "The magnetic order is undecided, since the lowest states are too close to rank with confidence.", "The crystal has moments on Ag, which has no U, and in our tests on such compounds so narrow a gap in r²SCAN+U was typically a seventh of HSE06's."]}, "run_times": {"this_property": ["r²SCAN+U relaxation in a fixed cell, 6 runs (24 atoms, 128 k-points, spin-polarised): from 18 s (1 step) to 40 s (4 steps) on 16 vCPUs (AMD EPYC), summing to 2.7 min.", "r²SCAN+U single point with band energies, 3 runs (24 atoms, 128 k-points, bands at 110 k-points, spin-polarised): 26 to 42 s each on 16 vCPUs (AMD EPYC), summing to 1.8 min.", "Together these used 71 vCPU-minutes."]}}